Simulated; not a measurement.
{"material": "amorphous Zr₀.₆Al₀.₄O₁.₈ on InSb", "family": "amorphous insulators on silicon, germanium and other cubic channels", "design": {"channel": "InSb", "host": "Zr", "guest": "Al", "share": 0.4, "nitrogen": 0}, "what": "one periodic stack of amorphous Zr₀.₆Al₀.₄O₁.₈ and InSb(001), with two interfaces", "formula": "Al26In48Zr39O129Sb40", "method": "A stack is periodic, with two abrupt interfaces on InSb(001), and has no native oxide, interlayer, hydrogen or fixed charge. Both of the channel's faces end in In. The insulator has just enough extra anions to take the electrons of the faces' cut bonds. The insulator was melted and quenched between the faces by the learned potential PET-MAD, with every mass set to 25 u, under restraints that keep the channel whole, its back bonds free of anions, the anions apart and the film unpolarised. Then r²SCAN relaxed it for up to about eight steps at one k-point, with the channel's inner planes held, and lined up the two sides by the potentials at their atoms. The insulator's edges are medians over 6 cells of the glass alone, which PET-MAD quenched and r²SCAN relaxed. They are from PBE0 with 1/ε∞ of exact exchange, in one snapshot of PET-MAD's zero-point and 300 K vibrations. The channel's edges are HSE06's at r²SCAN's lattice, with the valence edge raised as spin–orbit coupling raises r²SCAN's. The code is our DFT code, but for the channel's lattice and spin–orbit shift and the glass's ε∞, which are VASP's.", "check_against_measurements": {"summary": "This method failed its check, against internal photoemission from one group on 12 channels and photoemission from seven groups on silicon. Between channels, a change in the insulator's conduction edge over the channel's valence edge was 0.68 eV off (root mean square), where 0.5 was allowed and predicting no change gives 0.70. A change of insulator was 0.69 eV off for electrons, against 0.64, and 0.87 for holes, against 0.92. Without silica, both were about twice as far off as predicting no change. Against internal photoemission, the conduction edges of insulators other than silica lay 0.5 eV too low on silicon, on average, and 0.5 eV too high on germanium. Barriers for holes were 0.7 eV too high on average, and Al₂O₃'s and HfO₂'s on silicon 0.9 to 2.3 eV too high. Nine of the alloy channels weren't compared, SiGe among them. The channel's gap, which the barrier for electrons subtracts, is unchecked, as are the density, the permittivity and the bonds.", "properties": {}}, "caveats": ["The potential feels no long-range field, and it sets where the ions near the interface end up, and so the interface's dipole. Melting eight pairs again in r²SCAN moved their mean barriers by up to 0.7 eV, and the standard errors leave that out.", "A stack has a gap if r²SCAN gives it over 0.3 eV at its one k-point. The others are averaged in, and the mean is unsound if they are the majority.", "By our own rule, a cell is partly crystallised if its cations' strongest Bragg peak is over half a perfect crystal's. Glassy ones have 0.15 to 0.4 of it, and some lie between.", "The hybrid's gaps of these glasses can miss those of real films by about 2 eV either way. Silica's is 9.9 eV against a measured 8.9 (Afanas'ev and Stesmans, 2000)."], "caution": "Some of these results are doubtful; see the notes after them.", "this_stack": {"electron_barrier_ev": 3.098, "hole_barrier_ev": 2.966, "r2scan_gap_at_one_k_point_ev": 1.024}, "mean_of_all_stacks": {"electron_barrier_ev": 2.951, "hole_barrier_ev": 3.113, "percent_with_a_gap": 100.0}, "partly_crystallised": false, "strongest_bragg_peak_of_the_cations": 0.145, "mean_atom_of_the_channel_faces": {"bonds_to_insulator_anions": 2.5, "bonds_to_insulator_cations": 0.312, "bonds_along_the_face": 0.0, "share_with_under_four_bonds": 0.0}, "largest_force_left_ev_angstrom": 0.269, "quench_ps": 14.1, "structure_from_learned_potential": {"lattice_angstrom": [[13.113, 0.0, 0.0], [0.0, 13.113, 0.0], [0.0, 0.0, 32.199]], "sites_fractional": [["In", 0.0004, 0.0192, 0.5071], ["In", 0.2329, 0.2651, 0.5351], ["In", 0.0509, 0.5113, 0.5163], ["In", 0.2193, 0.7429, 0.4954], ["In", 0.4761, 0.009, 0.4932], ["In", 0.688, 0.2029, 0.5094], ["In", 0.5353, 0.5496, 0.5171], ["In", 0.8126, 0.7913, 0.5018], ["Sb", 0.133, 0.3607, 0.4642], ["Sb", 0.3478, 0.1469, 0.4564], ["Sb", 0.1113, 0.8876, 0.4498], ["Sb", 0.3792, 0.6259, 0.461], ["Sb", 0.6236, 0.3858, 0.4623], ["Sb", 0.859, 0.1287, 0.4574], ["Sb", 0.6288, 0.8704, 0.4596], ["Sb", 0.893, 0.6164, 0.4612], ["In", 0.9954, 0.249, 0.4087], ["In", 0.2535, 0.0031, 0.4053], ["In", 0.997, 0.746, 0.4053], ["In", 0.2514, 0.4951, 0.4096], ["In", 0.4984, 0.2536, 0.4094], ["In", 0.7479, 0.999, 0.4059], ["In", 0.5, 0.7483, 0.4071], ["In", 0.7528, 0.501, 0.4091], ["Sb", 0.125, 0.125, 0.3563], ["Sb", 0.375, 0.375, 0.3563], ["Sb", 0.125, 0.625, 0.3563], ["Sb", 0.375, 0.875, 0.3563], ["Sb", 0.625, 0.125, 0.3563], ["Sb", 0.875, 0.375, 0.3563], ["Sb", 0.625, 0.625, 0.3563], ["Sb", 0.875, 0.875, 0.3563], ["In", 0.0, 0.0, 0.3054], ["In", 0.25, 0.25, 0.3054], ["In", 0.0, 0.5, 0.3054], ["In", 0.25, 0.75, 0.3054], ["In", 0.5, 0.0, 0.3054], ["In", 0.75, 0.25, 0.3054], ["In", 0.5, 0.5, 0.3054], ["In", 0.75, 0.75, 0.3054], ["Sb", 0.125, 0.375, 0.2545], ["Sb", 0.375, 0.125, 0.2545], ["Sb", 0.125, 0.875, 0.2545], ["Sb", 0.375, 0.625, 0.2545], ["Sb", 0.625, 0.375, 0.2545], ["Sb", 0.875, 0.125, 0.2545], ["Sb", 0.625, 0.875, 0.2545], ["Sb", 0.875, 0.625, 0.2545], ["In", 0.0, 0.25, 0.2036], ["In", 0.25, 0.0, 0.2036], ["In", 0.0, 0.75, 0.2036], ["In", 0.25, 0.5, 0.2036], ["In", 0.5, 0.25, 0.2036], ["In", 0.75, 0.0, 0.2036], ["In", 0.5, 0.75, 0.2036], ["In", 0.75, 0.5, 0.2036], ["Sb", 0.125, 0.125, 0.1527], ["Sb", 0.375, 0.375, 0.1527], ["Sb", 0.125, 0.625, 0.1527], ["Sb", 0.375, 0.875, 0.1527], ["Sb", 0.625, 0.125, 0.1527], ["Sb", 0.875, 0.375, 0.1527], ["Sb", 0.625, 0.625, 0.1527], ["Sb", 0.875, 0.875, 0.1527], ["In", 0.9959, 0.0017, 0.0998], ["In", 0.246, 0.2531, 0.1033], ["In", 0.0012, 0.5014, 0.0996], ["In", 0.2537, 0.745, 0.1024], ["In", 0.5111, 0.9876, 0.1026], ["In", 0.7579, 0.2402, 0.1019], ["In", 0.505, 0.4941, 0.1008], ["In", 0.757, 0.7448, 0.1025], ["Sb", 0.1233, 0.3658, 0.0478], ["Sb", 0.3686, 0.1136, 0.0582], ["Sb", 0.1247, 0.8681, 0.0525], ["Sb", 0.3777, 0.6191, 0.0509], ["Sb", 0.6276, 0.3576, 0.0519], ["Sb", 0.8588, 0.1072, 0.0442], ["Sb", 0.6205, 0.851, 0.0533], ["Sb", 0.8898, 0.6382, 0.0493], ["In", 0.9711, 0.2591, 0.0017], ["In", 0.2638, 0.9817, 0.0048], ["In", 0.0183, 0.7637, 0.9892], ["In", 0.2704, 0.4747, 0.0025], ["In", 0.5229, 0.1938, 0.0104], ["In", 0.7107, 0.9761, 0.9915], ["In", 0.5105, 0.7123, 0.9923], ["In", 0.7535, 0.5026, 0.0124], ["O", 0.1359, 0.0405, 0.5434], ["O", 0.0235, 0.7157, 0.7781], ["Al", 0.6516, 0.577, 0.9368], ["O", 0.4596, 0.6537, 0.9302], ["Al", 0.7198, 0.654, 0.5769], ["O", 0.9236, 0.0345, 0.9045], ["O", 0.2023, 0.8178, 0.5528], ["O", 0.6849, 0.6849, 0.9081], ["O", 0.8439, 0.3253, 0.8986], ["O", 0.8209, 0.734, 0.5626], ["Zr", 0.9186, 0.4059, 0.8441], ["O", 0.5673, 0.1926, 0.7083], ["O", 0.6234, 0.602, 0.9893], ["O", 0.7936, 0.1422, 0.849], ["O", 0.748, 0.9035, 0.9351], ["O", 0.5887, 0.5563, 0.7786], ["Zr", 0.6816, 0.834, 0.748], ["Al", 0.8624, 0.427, 0.9345], ["O", 0.6012, 0.3829, 0.8311], ["O", 0.0493, 0.8304, 0.6907], ["O", 0.9559, 0.1422, 0.5505], ["Al", 0.3075, 0.6441, 0.7281], ["Zr", 0.2547, 0.9636, 0.5732], ["Zr", 0.8578, 0.5116, 0.7037], ["O", 0.7159, 0.1356, 0.7762], ["O", 0.0808, 0.9016, 0.7724], ["Al", 0.1634, 0.6476, 0.936], ["O", 0.3765, 0.1225, 0.667], ["O", 0.414, 0.3542, 0.8837], ["Zr", 0.8393, 0.1708, 0.907], ["Zr", 0.1325, 0.3853, 0.7019], ["O", 0.349, 0.7432, 0.692], ["O", 0.036, 0.2754, 0.7357], ["O", 0.8903, 0.3854, 0.9845], ["O", 0.6766, 0.7061, 0.6223], ["Zr", 0.3659, 0.4506, 0.5793], ["O", 0.1717, 0.001, 0.9516], ["O", 0.846, 0.3548, 0.6999], ["O", 0.663, 0.3339, 0.6501], ["Zr", 0.7193, 0.2659, 0.7007], ["O", 0.7022, 0.5146, 0.7119], ["Zr", 0.2767, 0.2048, 0.6366], ["O", 0.217, 0.2999, 0.8378], ["Al", 0.5979, 0.5022, 0.8564], ["Al", 0.6038, 0.8733, 0.8337], ["Zr", 0.5701, 0.048, 0.7692], ["Zr", 0.5245, 0.0668, 0.6705], ["Zr", 0.8772, 0.8821, 0.8954], ["Al", 0.9871, 0.6246, 0.8971], ["O", 0.186, 0.6898, 0.7408], ["O", 0.1789, 0.1111, 0.781], ["O", 0.3799, 0.1591, 0.8517], ["O", 0.4688, 0.7761, 0.6088], ["Zr", 0.405, 0.5102, 0.9144], ["O", 0.1207, 0.6355, 0.8835], ["O", 0.7227, 0.5515, 0.8393], ["O", 0.4238, 0.7526, 0.824], ["O", 0.2723, 0.2184, 0.9225], ["Zr", 0.3609, 0.6662, 0.6281], ["Zr", 0.7685, 0.7023, 0.8356], ["Zr", 0.9251, 0.8424, 0.5922], ["O", 0.9148, 0.8956, 0.5321], ["O", 0.4034, 0.9156, 0.5413], ["O", 0.5629, 0.8437, 0.9581], ["O", 0.2594, 0.5631, 0.9492], ["Al", 0.1656, 0.796, 0.7733], ["O", 0.0315, 0.633, 0.9513], ["O", 0.4253, 0.629, 0.755], ["O", 0.7161, 0.8445, 0.6862], ["Zr", 0.0701, 0.002, 0.817], ["O", 0.1197, 0.4875, 0.6442], ["O", 0.9142, 0.5258, 0.6412], ["Al", 0.5802, 0.1472, 0.9188], ["Al", 0.8551, 0.2019, 0.5799], ["O", 0.4949, 0.9118, 0.6707], ["Al", 0.2308, 0.6483, 0.8515], ["O", 0.8487, 0.9217, 0.6315], ["Al", 0.6358, 0.0604, 0.5849], ["O", 0.6144, 0.6808, 0.5407], ["O", 0.3232, 0.1424, 0.5667], ["O", 0.9174, 0.942, 0.8321], ["O", 0.1309, 0.6397, 0.5342], ["O", 0.3623, 0.5111, 0.6374], ["O", 0.3518, 0.2427, 0.7398], ["O", 0.9005, 0.7165, 0.8737], ["O", 0.3067, 0.5314, 0.8667], ["Zr", 0.3938, 0.8818, 0.7207], ["Zr", 0.7154, 0.4675, 0.7791], ["O", 0.1696, 0.3871, 0.7694], ["Zr", 0.1001, 0.2465, 0.7922], ["O", 0.952, 0.8468, 0.9441], ["Al", 0.3226, 0.8357, 0.8239], ["Zr", 0.0534, 0.1005, 0.5994], ["Al", 0.4291, 0.0339, 0.8604], ["O", 0.7448, 0.1332, 0.5665], ["Zr", 0.6606, 0.3931, 0.5944], ["O", 0.3103, 0.7421, 0.8871], ["O", 0.3692, 0.607, 0.5689], ["O", 0.5019, 0.5991, 0.851], ["O", 0.5367, 0.4768, 0.576], ["O", 0.2699, 0.5182, 0.7137], ["O", 0.0033, 0.4396, 0.5728], ["Zr", 0.2335, 0.8777, 0.9116], ["O", 0.2556, 0.9645, 0.7039], ["O", 0.5203, 0.9857, 0.8261], ["O", 0.5026, 0.0355, 0.9071], ["O", 0.6073, 0.7131, 0.7193], ["O", 0.214, 0.5693, 0.8047], ["O", 0.7106, 0.1401, 0.9359], ["O", 0.3876, 0.3367, 0.5327], ["O", 0.4935, 0.2245, 0.9482], ["Al", 0.2556, 0.1974, 0.8696], ["O", 0.1748, 0.7764, 0.9513], ["O", 0.6463, 0.0056, 0.7178], ["O", 0.0102, 0.5113, 0.8209], ["O", 0.7309, 0.8412, 0.8638], ["Zr", 0.2811, 0.4259, 0.816], ["O", 0.0377, 0.5119, 0.7159], ["O", 0.8237, 0.1441, 0.6987], ["O", 0.571, 0.4893, 0.9101], ["Zr", 0.9723, 0.1982, 0.6854], ["O", 0.2156, 0.4135, 0.5726], ["O", 0.6208, 0.7487, 0.8076], ["Al", 0.476, 0.278, 0.8428], ["O", 0.52, 0.1132, 0.608], ["O", 0.2617, 0.3478, 0.6688], ["O", 0.0469, 0.9366, 0.6039], ["O", 0.1391, 0.2449, 0.5929], ["O", 0.0354, 0.064, 0.6686], ["O", 0.5007, 0.6318, 0.6623], ["O", 0.7595, 0.5025, 0.947], ["O", 0.8188, 0.336, 0.5842], ["O", 0.5414, 0.8254, 0.8805], ["Zr", 0.2799, 0.1105, 0.7286], ["O", 0.3576, 0.9238, 0.9553], ["O", 0.9247, 0.6685, 0.6991], ["O", 0.6576, 0.3342, 0.7526], ["O", 0.5657, 0.107, 0.5302], ["Zr", 0.4855, 0.2966, 0.7466], ["Zr", 0.1409, 0.9358, 0.6627], ["Zr", 0.6863, 0.2429, 0.8206], ["Zr", 0.7777, 0.9904, 0.6785], ["Zr", 0.0793, 0.5735, 0.7729], ["O", 0.6737, 0.051, 0.6402], ["Zr", 0.5267, 0.822, 0.5568], ["O", 0.0193, 0.7154, 0.6052], ["O", 0.1388, 0.1245, 0.8635], ["O", 0.8065, 0.7519, 0.7769], ["O", 0.4148, 0.3647, 0.8013], ["Al", 0.1439, 0.715, 0.5804], ["O", 0.5336, 0.2017, 0.7962], ["O", 0.8545, 0.5205, 0.7656], ["Zr", 0.0482, 0.6159, 0.6564], ["O", 0.5257, 0.877, 0.7558], ["O", 0.2003, 0.0637, 0.6212], ["O", 0.6069, 0.2885, 0.5579], ["O", 0.9349, 0.4996, 0.8982], ["O", 0.1069, 0.9348, 0.8787], ["O", 0.2951, 0.8625, 0.7713], ["Zr", 0.4606, 0.2191, 0.5661], ["O", 0.0042, 0.2895, 0.8363], ["Al", 0.5072, 0.6613, 0.7993], ["O", 0.8502, 0.9359, 0.7398], ["Al", 0.6519, 0.8144, 0.9146], ["Al", 0.4521, 0.7196, 0.8793], ["O", 0.0442, 0.3204, 0.6558], ["O", 0.6185, 0.9264, 0.5728], ["O", 0.9744, 0.106, 0.7916], ["O", 0.2498, 0.88, 0.6243], ["O", 0.5613, 0.0461, 0.9831], ["Al", 0.3489, 0.4422, 0.6827], ["O", 0.7973, 0.3525, 0.812], ["O", 0.9884, 0.1904, 0.9419], ["O", 0.2025, 0.7684, 0.8255], ["O", 0.5853, 0.212, 0.8707], ["Zr", 0.5849, 0.7712, 0.6596], ["Zr", 0.8342, 0.0338, 0.793], ["O", 0.3752, 0.4022, 0.9615], ["Al", 0.8809, 0.457, 0.5951], ["O", 0.4324, 0.0419, 0.7364], ["O", 0.3281, 0.9408, 0.8602], ["Zr", 0.073, 0.0734, 0.9161], ["Al", 0.1052, 0.383, 0.6065], ["O", 0.9235, 0.1793, 0.625], ["O", 0.4003, 0.3044, 0.6128], ["O", 0.2009, 0.6691, 0.6265], ["O", 0.1882, 0.1827, 0.6904], ["Zr", 0.5517, 0.5679, 0.7152], ["O", 0.6903, 0.9442, 0.7971], ["Zr", 0.946, 0.7951, 0.7358], ["Al", 0.4886, 0.9563, 0.9517], ["O", 0.7614, 0.5225, 0.5812], ["O", 0.4679, 0.4267, 0.7087], ["Al", 0.3827, 0.2889, 0.9311]]}, "structure_after_r2scan": {"lattice_angstrom": [[13.113, 0.0, 0.0], [0.0, 13.113, 0.0], [0.0, 0.0, 32.199]], "sites_fractional": [["In", 0.0001, 0.0312, 0.5075], ["In", 0.225, 0.2253, 0.5289], ["In", 0.0917, 0.504, 0.5273], ["In", 0.2194, 0.7512, 0.4965], ["In", 0.4817, 0.0033, 0.498], ["In", 0.6849, 0.2146, 0.5086], ["In", 0.5344, 0.5543, 0.5131], ["In", 0.8169, 0.7945, 0.5006], ["Sb", 0.1328, 0.36, 0.4656], ["Sb", 0.3552, 0.1379, 0.4564], ["Sb", 0.1086, 0.8919, 0.4507], ["Sb", 0.3753, 0.6309, 0.4607], ["Sb", 0.6251, 0.3924, 0.4608], ["Sb", 0.8555, 0.1337, 0.4574], ["Sb", 0.6327, 0.8735, 0.4602], ["Sb", 0.9004, 0.6169, 0.4639], ["In", 0.9948, 0.2508, 0.4091], ["In", 0.2524, 0.0016, 0.4049], ["In", 0.9957, 0.7458, 0.406], ["In", 0.2508, 0.4943, 0.4101], ["In", 0.4999, 0.2555, 0.4095], ["In", 0.7485, 0.9998, 0.4057], ["In", 0.5032, 0.7515, 0.4076], ["In", 0.7607, 0.5099, 0.4096], ["Sb", 0.125, 0.125, 0.3563], ["Sb", 0.375, 0.375, 0.3563], ["Sb", 0.125, 0.625, 0.3563], ["Sb", 0.375, 0.875, 0.3563], ["Sb", 0.625, 0.125, 0.3563], ["Sb", 0.875, 0.375, 0.3563], ["Sb", 0.625, 0.625, 0.3563], ["Sb", 0.875, 0.875, 0.3563], ["In", 0.0, 0.0, 0.3054], ["In", 0.25, 0.25, 0.3054], ["In", 0.0, 0.5, 0.3054], ["In", 0.25, 0.75, 0.3054], ["In", 0.5, 0.0, 0.3054], ["In", 0.75, 0.25, 0.3054], ["In", 0.5, 0.5, 0.3054], ["In", 0.75, 0.75, 0.3054], ["Sb", 0.125, 0.375, 0.2545], ["Sb", 0.375, 0.125, 0.2545], ["Sb", 0.125, 0.875, 0.2545], ["Sb", 0.375, 0.625, 0.2545], ["Sb", 0.625, 0.375, 0.2545], ["Sb", 0.875, 0.125, 0.2545], ["Sb", 0.625, 0.875, 0.2545], ["Sb", 0.875, 0.625, 0.2545], ["In", 0.0, 0.25, 0.2036], ["In", 0.25, 0.0, 0.2036], ["In", 0.0, 0.75, 0.2036], ["In", 0.25, 0.5, 0.2036], ["In", 0.5, 0.25, 0.2036], ["In", 0.75, 0.0, 0.2036], ["In", 0.5, 0.75, 0.2036], ["In", 0.75, 0.5, 0.2036], ["Sb", 0.125, 0.125, 0.1527], ["Sb", 0.375, 0.375, 0.1527], ["Sb", 0.125, 0.625, 0.1527], ["Sb", 0.375, 0.875, 0.1527], ["Sb", 0.625, 0.125, 0.1527], ["Sb", 0.875, 0.375, 0.1527], ["Sb", 0.625, 0.625, 0.1527], ["Sb", 0.875, 0.875, 0.1527], ["In", 0.9981, 0.9995, 0.0996], ["In", 0.2438, 0.2552, 0.1031], ["In", 0.0006, 0.503, 0.0997], ["In", 0.2515, 0.7468, 0.1021], ["In", 0.5091, 0.9897, 0.1032], ["In", 0.7563, 0.242, 0.1015], ["In", 0.5037, 0.4959, 0.101], ["In", 0.7557, 0.7463, 0.102], ["Sb", 0.1246, 0.3718, 0.0467], ["Sb", 0.368, 0.1164, 0.058], ["Sb", 0.1219, 0.865, 0.05], ["Sb", 0.3814, 0.6261, 0.0505], ["Sb", 0.628, 0.3622, 0.0506], ["Sb", 0.8628, 0.1108, 0.0441], ["Sb", 0.6241, 0.86, 0.0519], ["Sb", 0.8883, 0.6385, 0.0478], ["In", 0.9707, 0.2671, 0.0019], ["In", 0.2635, 0.9831, 0.0057], ["In", 0.0085, 0.7619, 0.9861], ["In", 0.2721, 0.4848, 0.0027], ["In", 0.522, 0.1994, 0.0114], ["In", 0.7164, 0.9901, 0.99], ["In", 0.5155, 0.7217, 0.9923], ["In", 0.755, 0.5029, 0.0096], ["O", 0.1416, 0.0708, 0.5411], ["O", 0.0293, 0.738, 0.7774], ["Al", 0.6547, 0.5865, 0.9351], ["O", 0.4622, 0.6623, 0.9292], ["Al", 0.7142, 0.6696, 0.5758], ["O", 0.9257, 0.0444, 0.9024], ["O", 0.1995, 0.8334, 0.5526], ["O", 0.6879, 0.6936, 0.9055], ["O", 0.841, 0.3313, 0.8943], ["O", 0.82, 0.7453, 0.5636], ["Zr", 0.909, 0.433, 0.8385], ["O", 0.5663, 0.2017, 0.7076], ["O", 0.628, 0.6118, 0.9874], ["O", 0.7927, 0.1437, 0.8494], ["O", 0.7522, 0.9113, 0.9344], ["O", 0.5932, 0.563, 0.7791], ["Zr", 0.6844, 0.8395, 0.7481], ["Al", 0.8612, 0.4307, 0.9312], ["O", 0.6031, 0.3905, 0.8306], ["O", 0.0447, 0.8486, 0.6905], ["O", 0.9548, 0.158, 0.5509], ["Al", 0.3125, 0.6541, 0.7288], ["Zr", 0.257, 0.974, 0.5742], ["Zr", 0.8677, 0.5137, 0.7071], ["O", 0.7158, 0.1435, 0.7763], ["O", 0.0888, 0.9205, 0.7727], ["Al", 0.1613, 0.6535, 0.935], ["O", 0.3774, 0.1276, 0.6673], ["O", 0.4147, 0.3623, 0.884], ["Zr", 0.8406, 0.1793, 0.9072], ["Zr", 0.1351, 0.3993, 0.7036], ["O", 0.3577, 0.7524, 0.6938], ["O", 0.0392, 0.2876, 0.735], ["O", 0.8852, 0.3874, 0.9815], ["O", 0.6478, 0.7474, 0.6108], ["Zr", 0.3575, 0.453, 0.5772], ["O", 0.1753, 0.0096, 0.9517], ["O", 0.8492, 0.3579, 0.6981], ["O", 0.6589, 0.3476, 0.6494], ["Zr", 0.7139, 0.273, 0.6984], ["O", 0.7144, 0.5262, 0.7149], ["Zr", 0.2764, 0.2124, 0.6388], ["O", 0.2183, 0.3094, 0.8386], ["Al", 0.6017, 0.51, 0.8559], ["Al", 0.6056, 0.882, 0.8327], ["Zr", 0.5725, 0.0554, 0.769], ["Zr", 0.5253, 0.0752, 0.6698], ["Zr", 0.881, 0.8903, 0.8941], ["Al", 0.9954, 0.6237, 0.8849], ["O", 0.1919, 0.7019, 0.7426], ["O", 0.1806, 0.123, 0.7828], ["O", 0.3801, 0.1678, 0.8522], ["O", 0.4534, 0.7852, 0.6121], ["Zr", 0.4077, 0.519, 0.9156], ["O", 0.1316, 0.6419, 0.8819], ["O", 0.7307, 0.554, 0.8396], ["O", 0.4291, 0.7617, 0.822], ["O", 0.2736, 0.2285, 0.9231], ["Zr", 0.359, 0.6659, 0.6274], ["Zr", 0.7709, 0.7098, 0.8364], ["Zr", 0.9246, 0.8555, 0.591], ["O", 0.913, 0.906, 0.5311], ["O", 0.4056, 0.914, 0.5446], ["O", 0.5664, 0.8517, 0.9565], ["O", 0.2595, 0.5702, 0.9484], ["Al", 0.1687, 0.812, 0.7735], ["O", 0.0285, 0.6398, 0.9452], ["O", 0.4305, 0.6336, 0.7549], ["O", 0.7087, 0.851, 0.6853], ["Zr", 0.073, 0.0164, 0.818], ["O", 0.1182, 0.5002, 0.6476], ["O", 0.9113, 0.5356, 0.6439], ["Al", 0.5808, 0.1548, 0.9203], ["Al", 0.8519, 0.2189, 0.5788], ["O", 0.4923, 0.9208, 0.6711], ["Al", 0.2399, 0.6578, 0.851], ["O", 0.8487, 0.9267, 0.633], ["Al", 0.6347, 0.0728, 0.5839], ["O", 0.613, 0.6849, 0.5372], ["O", 0.331, 0.1305, 0.5667], ["O", 0.9206, 0.9509, 0.831], ["O", 0.1311, 0.6539, 0.5368], ["O", 0.3662, 0.5107, 0.636], ["O", 0.3541, 0.2498, 0.7406], ["O", 0.9038, 0.7267, 0.8712], ["O", 0.3169, 0.5425, 0.8657], ["Zr", 0.3932, 0.8915, 0.7225], ["Zr", 0.7147, 0.4686, 0.7795], ["O", 0.1781, 0.3946, 0.7692], ["Zr", 0.1023, 0.261, 0.7916], ["O", 0.958, 0.8623, 0.9431], ["Al", 0.3253, 0.8421, 0.8265], ["Zr", 0.0495, 0.1198, 0.6], ["Al", 0.4311, 0.0428, 0.8607], ["O", 0.7434, 0.1473, 0.5661], ["Zr", 0.6535, 0.4056, 0.5932], ["O", 0.3183, 0.7555, 0.8837], ["O", 0.3603, 0.6125, 0.5694], ["O", 0.5109, 0.6107, 0.85], ["O", 0.5281, 0.4843, 0.5723], ["O", 0.2741, 0.5314, 0.7121], ["O", 0.9992, 0.4476, 0.5768], ["Zr", 0.236, 0.8882, 0.9125], ["O", 0.2538, 0.972, 0.7053], ["O", 0.5229, 0.9954, 0.8263], ["O", 0.5034, 0.0439, 0.9076], ["O", 0.6087, 0.7178, 0.7198], ["O", 0.2147, 0.5747, 0.8054], ["O", 0.7119, 0.1458, 0.9366], ["O", 0.3703, 0.3336, 0.5335], ["O", 0.4945, 0.2328, 0.9491], ["Al", 0.2553, 0.207, 0.8706], ["O", 0.1782, 0.7826, 0.949], ["O", 0.6449, 0.0161, 0.7166], ["O", 0.0018, 0.5617, 0.8277], ["O", 0.7343, 0.8508, 0.8626], ["Zr", 0.2856, 0.4336, 0.8175], ["O", 0.0404, 0.5234, 0.7204], ["O", 0.8184, 0.1532, 0.6974], ["O", 0.5728, 0.4979, 0.9093], ["Zr", 0.9633, 0.2177, 0.6855], ["O", 0.2026, 0.4458, 0.5731], ["O", 0.6249, 0.7573, 0.8066], ["Al", 0.4771, 0.2858, 0.8434], ["O", 0.5212, 0.1262, 0.6088], ["O", 0.2626, 0.3555, 0.6713], ["O", 0.041, 0.9596, 0.6006], ["O", 0.1482, 0.2595, 0.5925], ["O", 0.0297, 0.0842, 0.668], ["O", 0.5068, 0.6337, 0.6618], ["O", 0.7603, 0.5088, 0.9443], ["O", 0.8114, 0.3524, 0.5823], ["O", 0.5456, 0.8341, 0.8793], ["Zr", 0.2821, 0.1176, 0.7311], ["O", 0.3604, 0.9301, 0.9563], ["O", 0.9302, 0.6764, 0.7016], ["O", 0.6553, 0.344, 0.7496], ["O", 0.5644, 0.1166, 0.5304], ["Zr", 0.4866, 0.3054, 0.7472], ["Zr", 0.1375, 0.9572, 0.664], ["Zr", 0.6866, 0.2461, 0.8225], ["Zr", 0.7749, 0.998, 0.6782], ["Zr", 0.0822, 0.5955, 0.7752], ["O", 0.6738, 0.0599, 0.6392], ["Zr", 0.5346, 0.8214, 0.563], ["O", 0.0201, 0.7312, 0.6068], ["O", 0.1356, 0.139, 0.8649], ["O", 0.809, 0.757, 0.7764], ["O", 0.4176, 0.3723, 0.8018], ["Al", 0.1454, 0.7318, 0.5824], ["O", 0.535, 0.2101, 0.7967], ["O", 0.8657, 0.5049, 0.7711], ["Zr", 0.0474, 0.6299, 0.6569], ["O", 0.529, 0.8843, 0.7552], ["O", 0.1964, 0.0763, 0.6213], ["O", 0.6002, 0.2977, 0.5582], ["O", 0.9343, 0.5034, 0.8959], ["O", 0.111, 0.9472, 0.8785], ["O", 0.2989, 0.8758, 0.7737], ["Zr", 0.4572, 0.2243, 0.5652], ["O", 0.0064, 0.3278, 0.8295], ["Al", 0.5124, 0.6699, 0.7983], ["O", 0.8471, 0.9444, 0.739], ["Al", 0.6558, 0.8237, 0.9136], ["Al", 0.4584, 0.7276, 0.8781], ["O", 0.0508, 0.3296, 0.6564], ["O", 0.6156, 0.9406, 0.5711], ["O", 0.9741, 0.1199, 0.7929], ["O", 0.2381, 0.893, 0.6254], ["O", 0.5637, 0.0536, 0.9833], ["Al", 0.3515, 0.4498, 0.6828], ["O", 0.7937, 0.3522, 0.8114], ["O", 0.9858, 0.1976, 0.9421], ["O", 0.2048, 0.7752, 0.8246], ["O", 0.5849, 0.2202, 0.8721], ["Zr", 0.5731, 0.782, 0.6617], ["Zr", 0.8354, 0.0447, 0.7944], ["O", 0.3779, 0.4112, 0.962], ["Al", 0.8753, 0.4713, 0.5964], ["O", 0.4338, 0.0494, 0.7374], ["O", 0.3302, 0.9511, 0.8608], ["Zr", 0.0728, 0.0813, 0.9173], ["Al", 0.1041, 0.3942, 0.6089], ["O", 0.9199, 0.202, 0.6244], ["O", 0.3925, 0.3092, 0.6119], ["O", 0.1997, 0.6806, 0.6282], ["O", 0.1926, 0.1849, 0.6923], ["Zr", 0.557, 0.5734, 0.7155], ["O", 0.6915, 0.9519, 0.7962], ["Zr", 0.9449, 0.8092, 0.7354], ["Al", 0.4912, 0.9636, 0.9521], ["O", 0.7545, 0.54, 0.585], ["O", 0.4692, 0.4348, 0.7092], ["Al", 0.3843, 0.2976, 0.9318]]}, "definitions": "The barrier for holes is the channel's valence edge less the insulator's, and that for electrons is the insulator's conduction edge less the channel's. By our own rule, the glass's valence edge passes over one filled level for every 20 anions, which in oxides usually puts it 0.2 to 0.7 eV under the highest, and with nitrogen can put it further. Its conduction edge passes over up to as many empty levels that are spread over fewer than ten atoms.", "notes_on_the_results": {"caveats": ["The channel has next to no gap in this calculation, and any that the real one has would lower the barrier for electrons."]}, "run_times": ["r²SCAN and HSE06 on the channel's crystal in our DFT code (8 atoms): 59 s on 16 vCPUs (AMD EPYC).", "melt, quench and vibrations of the glass with PET-MAD, 6 runs (112 atoms): 2,454 to 3,212 s each on 4 vCPUs (AMD EPYC).", "r²SCAN relaxation of the glass in our DFT code, 6 runs (112 atoms): 98 to 473 s each on 16 vCPUs (AMD EPYC, Intel Xeon).", "levels of the glass in our DFT code, once with HSE06 and twice with dielectric-dependent PBE0, 6 runs (112 atoms): 279 to 484 s each on 16 vCPUs (AMD EPYC, Intel Xeon).", "melt and quench of the insulator on the channel with PET-MAD, 10 runs (282 atoms): 693 to 4,387 s each on 16 vCPUs (AMD EPYC, Intel Xeon).", "r²SCAN relaxation of the stack in our DFT code, 10 runs (282 atoms): 493 to 1,653 s each on 16 vCPUs (AMD EPYC, Intel Xeon)."]}